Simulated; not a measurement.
{"material": "amorphous Si₅₄Y₄₀B₆ oxide", "nominal_atomic_percent": {"B": 2.17, "O": 63.9, "Si": 19.49, "Y": 14.44}, "how_its_cells_were_made": "The learned potential PET-MAD-S 1.6 cooled 6 melts of about 97 atoms (starting temperature 3800 to 4500 K) at 110 to 120 K/ps, with its pressure corrected to DFT's, to 45% of their starting temperature, and then to 300 K in a few ps. VASP, in r²SCAN+rVV10 without spin, then relaxed each glass's atoms and volume at 0 K. Springs kept the hot anions from pairing. So fast a quench leaves more disorder than a real glass has, and the composition may really crystallise or unmix.", "cell": "Number 1 of 6. One cell's values scatter about the glass's.", "atoms_in_the_cell": {"B": 2, "O": 62, "Si": 19, "Y": 14}, "structure": {"method": "A learned potential's quench, last relaxed in r²SCAN+rVV10 by our DFT code.", "cubic_cell_side_angstrom": 10.812, "positions_angstrom": {"B": [[0.26, 5.51, 9.93], [0.39, 0.36, 6.23]], "O": [[9.93, 7.23, 2.27], [3.8, 8.14, 3.59], [0.86, 5.98, 8.82], [3.63, 10.07, 1.82], [9.08, 3.12, 4.38], [5.06, 6.04, 1.23], [7.65, 0.43, 6.38], [8.94, 6.69, 8.41], [5.68, 2.9, 0.13], [9.85, 4.84, 9.97], [1.64, 10.59, 6.44], [10.03, 1.2, 2.83], [3.29, 4.13, 0.11], [5.59, 0.17, 0.12], [0.82, 5.78, 0.32], [6.4, 4.9, 3.3], [6.54, 2.99, 6.13], [8.11, 8.67, 0.96], [3.38, 6.63, 10.08], [5.95, 6.51, 9.5], [6.82, 7.27, 2.81], [1.18, 0.78, 1.09], [1.15, 8.04, 5.43], [1.56, 8.35, 7.9], [8.69, 3.14, 1.69], [2.2, 7.81, 1.56], [3.94, 2.59, 2.16], [5.17, 8.43, 0.23], [6.69, 6.07, 7.01], [4.28, 3.81, 5.57], [1.73, 9.82, 3.45], [6.3, 9.61, 8.21], [3.29, 1.63, 10.49], [9.25, 0.74, 0.34], [0.87, 4.3, 2.43], [0.85, 0.82, 9.36], [8.81, 10.01, 8.47], [7.71, 5.67, 0.97], [7.49, 4.44, 8.96], [4.52, 6.43, 5.32], [6.9, 1.21, 8.72], [4.34, 1.93, 7.54], [0.29, 4.97, 4.93], [3.56, 8.86, 6.18], [2.71, 10.02, 10.07], [10.21, 8.13, 10.45], [0.08, 1.54, 6.93], [9.5, 4.52, 7.17], [9.43, 2.36, 8.79], [9.27, 7.3, 5.35], [2.48, 5.43, 6.68], [5.01, 4.36, 8.06], [10.43, 9.68, 1.81], [4.7, 0.96, 4.32], [8.2, 9.35, 3.61], [10.31, 10.68, 5.39], [6.07, 9.71, 2.35], [2.72, 5.05, 3.96], [7.33, 1.54, 3.32], [1.19, 3.26, 8.7], [5.95, 8.54, 5.14], [1.67, 2.61, 4.37]], "Si": [[7.36, 8.74, 2.42], [5.07, 9.86, 1.07], [6.53, 5.84, 2.01], [1.99, 0.61, 10.47], [4.86, 6.9, 10.64], [6.27, 5.37, 8.34], [2.74, 8.9, 2.62], [8.79, 2.26, 3.06], [1.95, 8.97, 6.48], [10.36, 0.48, 1.42], [1.23, 4.1, 4.01], [4.15, 2.8, 0.54], [3.44, 5.22, 5.43], [5.11, 3.13, 6.86], [7.49, 10.73, 7.91], [0.18, 2.04, 8.52], [8.96, 5.09, 8.56], [4.42, 8.04, 5.08], [9.77, 8.36, 1.14]], "Y": [[2.71, 1.05, 3.42], [8.76, 2.52, 6.42], [5.6, 2.87, 3.75], [9.77, 5.07, 1.57], [6.55, 10.65, 4.61], [4.77, 0.33, 8.94], [8.01, 8.33, 9.38], [0.1, 6.33, 6.54], [2.58, 5.54, 1.64], [1.6, 8.05, 9.97], [2.72, 4.65, 8.77], [10.37, 8.9, 4.17], [7.81, 2.24, 10.44], [7.31, 6.69, 5.09]]}}, "density": {"method": "The volume that VASP's r²SCAN+rVV10 gave after the learned potential's quench.", "known_error": "It was 4% from the measured density (root mean square) in 45 oxide glasses and dense films.", "g_per_cm3": 3.67}, "thermal_conductivity": {"method": "Calculated by the harmonic theory of Allen and Feldman, in r²SCAN+rVV10 without spin, by our plane-wave PAW DFT code. That relaxed the cell's atoms again at its volume, to 0.003 eV/Å, and found its force constants by perturbation theory, at 500 eV and Γ. They were interpolated to 4×4×4 wavevectors, with the long-ranged forces of the Born charges. A mode's diffusivity sums its couplings to the others by the heat flux, and we gave that sum's delta function a Gaussian's standard deviation of 1.3 meV, which is four spacings of the lower half of the modes. The modes have Bose–Einstein statistics, and the structure is frozen at every temperature. Anharmonicity, the long free paths of sound waves, any electrons' heat and a film's interfaces are left out.", "known_error": "It usually reads low, and it failed its check on films. For about 55 bulk oxide glasses at room temperature, it gave a median 0.8 of the measured value, and 0.65 to 1.1 for eight in ten. About a quarter of those were measured as diffusivities, which we multiplied by our own heat capacities. For 19 oxide and nitride films the median was 0.8 too, but that range was 0.5 to 1.6, and it predicted the changes between one laboratory's films no better than assuming none. In–Zn and In–Ga–Zn oxides read 0.45 to 0.75, and no oxide of Hf or Zr could be checked. Other temperatures are nearly unchecked, and the cold values can be much lower still, as Si₃N₄'s was at 100 K.", "at_300_k_w_per_m_k": 0.726, "along_x_y_and_z_at_300_k_w_per_m_k": [0.752, 0.744, 0.682], "by_temperature_w_per_m_k": {"100 K": 0.401, "150 K": 0.532, "200 K": 0.619, "250 K": 0.681, "300 K": 0.726, "400 K": 0.787, "500 K": 0.825, "600 K": 0.85}}, "dielectric_response": {"method": "Perturbation theory in r²SCAN+rVV10 by our DFT code, on a shifted 2×2×2 mesh, with the ions' part from the harmonic modes at Γ. One soft mode can dominate that part in a cell.", "known_error": "These weren't themselves checked against measurements. In 356 oxide cells both constants were a median 2% above those of a method in VASP, whose static constant erred by about 25% against measured oxides. That one was 1.6 to 1.8 times too high for five of nine films with much La or Zr, and only 0.4 to 0.6 of the four highest measured constants, those of Nb₂O₅, SrTa₂O₆, LaLuO₃ and a bismuth borate.", "electronic_dielectric_constant": 2.96, "static_dielectric_constant": 9.74, "mean_born_charges_e": {"B": 2.19, "O": -1.91, "Si": 3.25, "Y": 3.71}}, "run_times": ["r²SCAN+rVV10 relaxation, perturbation theory with a field and Allen–Feldman sums in our DFT code (97 atoms): 430 s on 16 vCPUs (AMD EPYC)."]}